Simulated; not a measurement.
{"formula": "CaLa2Mg6", "space_group": "P6/mmm", "property": "relaxed structure and formation energy", "method": {"name": "r²SCAN", "program": "dft", "known_error": "On alloys and other crystals with few anions or none in our tests, it missed measured formation enthalpies by 0.05 eV per atom and volumes by 1.5% on average. Its competing phases and elements may have used any of our builds. Put on one zero, their energies agreed within 0.13 meV per atom in nine of ten, but about one magnetic run in fifty ended in another state."}, "notes": ["A learned potential took the relaxation's first steps, and DFT finished it. No distortion of lower symmetry was looked for, except any that an order of spins or orbitals brings, so the crystal may be unstable against one.", "The hull is built from a list of measured and predicted phases of these elements, in the same method. Most of those were relaxed by a learned potential and then loosely by DFT, which in a few left the potential's cell as it was.", "The states at the Fermi level are averaged over about 0.1 eV.", "The formation energy is relative to fcc Ca, double hcp La and hcp Mg.", "Our list of phases has no other structure of this formula, so none was compared."], "structure": {"cell": {"a": 9.302, "c": 3.443}, "sites": [["Ca", "1a", 0, 0, 0], ["La", "2c", "1/3", "2/3", 0], ["Mg", "6k", 0.3324, 0, 0.5]], "relaxed_in": "r²SCAN", "before_relaxation": {"source": "a calculated one from the Alexandria database", "space_group": "P6/mmm", "cell": {"a": 9.263, "c": 3.472}, "sites": [["Ca", "1a", 0, 0, 0], ["La", "2c", "1/3", "2/3", 0], ["Mg", "6k", 0.333, 0, 0.5]]}}, "values": {"formation_energy_eV_per_atom": -0.089, "energy_above_hull_meV_per_atom": 55, "cohesive_energy_eV_per_atom": 2.33, "band_gap_eV": 0.0, "states_at_fermi_level_per_eV_per_atom": 0.73, "unenhanced_sommerfeld_coefficient_mJ_per_K2_per_mol_of_atoms": 1.73, "density_g_per_cm3": 2.98, "volume_Å3_per_atom": 28.67, "magnetic_order": "none", "list_of_orders": [{"order": "parallel spins", "energy_meV_per_magnetic_atom": -2.1}, {"order": "no moments", "energy_meV_per_magnetic_atom": 0}], "dimensions_of_bonding": 3, "is_polar": false, "nearest_neighbours_Å": {"Mg–Mg": 3.09, "Ca–Ca": 3.44, "La–La": 3.44}, "neighbours": {"Ca": "2 Ca at 3.44 Å and 12 Mg at 3.54 Å", "La": "2 La at 3.44 Å and 12 Mg at 3.55 Å", "Mg": "5 Mg (2 at 3.09, 1 at 3.12 and 2 at 3.44 Å), 2 Ca at 3.54 Å and 4 La at 3.55 Å"}, "lowest_mixture_of_other_formulas": [{"formula": "LaMg2", "space_group": "Fd-3m", "share_of_atoms": 0.667, "formation_energy_eV_per_atom": -0.15, "structure_is_from": "the Materials Project"}, {"formula": "CaMg2", "space_group": "P6_3/mmc", "share_of_atoms": 0.333, "formation_energy_eV_per_atom": -0.131, "structure_is_from": "the Materials Project"}], "energy_above_that_mixture_meV_per_atom": 55}, "notes_on_the_results": {"notes": ["This is the lowest state found from six collinear starts. The list's distances and energies, per La, are from rougher runs with fewer k-points, on the structure relaxed from parallel spins. With the two compared states relaxed and with the full k-points, none of them keeps its moments."]}, "run_times": {"relaxation_and_ground_state": ["The learned potential PET-MAD, first guess at the structure, which DFT may not use (9 atoms): 11 s on 4 vCPUs (AMD EPYC).", "r²SCAN single point, 10 runs: from 8 s (9 atoms, 160 k-points, light settings) to 47 s (9 atoms, 378 k-points, spin-polarised) on 4 vCPUs (AMD EPYC), summing to 3.8 min.", "r²SCAN single point (18 atoms, 80 k-points, spin-polarised, light settings): 17 s on 16 vCPUs (AMD EPYC).", "r²SCAN relaxation (9 atoms, 176 k-points, 5 steps): 17 s on 4 vCPUs (AMD EPYC).", "r²SCAN single point with band energies (9 atoms, 300 k-points, bands at 104 k-points): 8 s on 16 vCPUs (AMD EPYC).", "Together these used 24 vCPU-minutes."]}}